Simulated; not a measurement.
{"formula": "V6FePd", "space_group": "Pm-3", "property": "plasma frequency and Fermi velocity", "method": {"name": "r²SCAN", "program": "The DFT code and BoltzTraP2 26.3.1", "known_error": "In our tests on 28 metals, its plasma frequencies missed the measured ones by 13% in the median and were mostly too high, most of all in the magnets Fe and FeSn, at 1.7 and 2.6 times the measured."}, "notes": ["BoltzTraP2 interpolated the bands from 396 irreducible k-points. The sums over the Fermi surface are at 300 K, without spin–orbit coupling. The plasma frequency is Drude's, unscreened. All electrons are taken to have one mean free path λ, which isn't calculated. Correlations that make electrons heavier are left out.", "These are the figures of the magnetic order that is given, and can change much with that order.", "The remaining notes are on the crystal's structure and ground state.", "r²SCAN puts the magnetic metals Cr, Fe and Co too low in energy beside many of their compounds, so one that has been made can seem unstable, most of all where that element is among its competing phases.", "r²SCAN can give a metal moments that are too large, or that the real one lacks, and can choose the wrong order."], "values": {"plasma_frequency_eV": 2.66, "rms_fermi_velocity_1e5_m_per_s": 2.35, "resistivity_times_mean_free_path_1e-16_ohm_m2": 17.4}, "structure": {"cell": {"a": 4.717}, "sites": [["V", "6f", 0.2436, 0, 0.5], ["Fe", "1a", 0, 0, 0], ["Pd", "1b", 0.5, 0.5, 0.5]], "relaxed_in": "r²SCAN", "starting_structure": "a guess, made by putting other elements into another crystal's structure, and relaxing or resizing it with learned potentials"}, "ground_state": {"method": "r²SCAN", "program": "dft", "energy_above_hull_meV_per_atom": 9, "magnetic_order": "antiferromagnetic"}, "notes_on_the_results": {"notes": ["On their own k-mesh, these sums have 0.64 states per eV and atom at the Fermi level."]}, "run_times": {"this_property": ["r²SCAN single point with band energies, 7 runs (16 atoms, 432 k-points, spin-polarised): from 20 s (bands at 24 k-points) to 76 s (bands at 320 k-points) on 16 vCPUs (AMD EPYC), summing to 5.5 min.", "BoltzTraP2, band interpolation and Boltzmann transport, 4 runs (16 atoms): from 6 s (22 bands, 24 irreducible k-points) to 7 s (24 bands, 396 irreducible k-points) on 4 vCPUs (AMD EPYC), summing to 26 s.", "Together these used 89 vCPU-minutes."]}}